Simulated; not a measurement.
{"formula": "Hf3Pd4", "space_group": "R-3", "property": "Bader charges", "method": {"name": "r²SCAN, with Bader's analysis of the density", "program": "our DFT code", "known_error": "In our tests on over 100 crystals, our DFT code's and VASP's mean charges of an element differed by 0.01 e in the median, and by about 0.3 e at most, in perchlorates, where our DFT code's match a calculation with all the electrons."}, "notes": ["Sites are numbered by element in the order of the structure's list, and are given only where an element's atoms differ by 0.05 e or more.", "A Bader charge is not an oxidation state: in a salt it's usually smaller, and in an alloy it also counts how the atoms share the space.", "Our own script averages the atoms' charges, and gives any maximum of the density on a bond between two like atoms of a non-metal or metalloid to those atoms.", "Electrons between the atoms, as in an electride, count as an atom's unless the density has a maximum there.", "The values leave out spin–orbit coupling."], "structure": {"cell": {"a": 12.404, "c": 5.55}, "sites": [["Hf", "18f", 0.0432, 0.2186, 0.218], ["Pd", "3a", 0, 0, 0], ["Pd", "3b", 0, 0, 0.5], ["Pd", "18f", 0.0528, 0.266, 0.7047]], "relaxed_in": "r²SCAN", "starting_structure": "a calculated one from the Alexandria database"}, "values": {"mean_charges_e": {"Hf": 1.74, "Pd": -1.31}, "charges_of_unlike_sites_e": {"Pd1": -1.26, "Pd2": -0.91, "Pd3": -1.38}, "mean_basin_volumes_Å3": {"Hf": 13.5, "Pd": 20.7}}, "ground_state": {"method": "r²SCAN", "program": "our DFT code", "energy_above_hull_meV_per_atom": 16, "magnetic_order": "none"}, "run_times": {"this_property": ["Our DFT code, r²SCAN single point with Bader charges (14 atoms, 432 k-points): 32 s on 16 vCPUs (Intel Xeon)."]}}